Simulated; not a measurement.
{"formula": "P2S7", "space_group": "P2_1/c", "property": "electric field gradients and quadrupole couplings", "method": {"name": "r²SCAN+rVV10", "program": "dft", "known_error": "In our tests on 74 crystals, 83 quadrupole couplings of various elements lay typically 10% from the measured ones, and within 25% four times in five, though small ones can be far off."}, "notes": ["The gradients are for atoms at rest. Vzz is the tensor's principal value of largest size. A coupling is the size of eQVzz/h, for the isotope's tabulated quadrupole moment Q (Stone, IAEA, INDC(NDS)-0833, 2021). A site's number counts its element's sites in the structure's order.", "The remaining notes are on the crystal's structure and ground state.", "The gap in r²SCAN+rVV10 is typically 20 to 30% too narrow, by our tests."], "values": {"sites": {"P1": {"Vzz_1e21_V_per_m2": -4.31, "asymmetry": 0.12}, "P2": {"Vzz_1e21_V_per_m2": -4.56, "asymmetry": 0.18}, "S1": {"Vzz_1e21_V_per_m2": -20.3, "asymmetry": 0.71, "Vzz_axis": "at 88° to its shortest bond (to P)", "isotope": "33S", "quadrupole_coupling_size_MHz": 34.0, "highest_NQR_line_MHz": 18.4}, "S2": {"Vzz_1e21_V_per_m2": -23.7, "asymmetry": 0.69, "Vzz_axis": "at 87° to its shortest bond (to S)", "isotope": "33S", "quadrupole_coupling_size_MHz": 39.8, "highest_NQR_line_MHz": 21.4}, "S3": {"Vzz_1e21_V_per_m2": -28.4, "asymmetry": 0.54, "Vzz_axis": "at 89° to its shortest bond (to S)", "isotope": "33S", "quadrupole_coupling_size_MHz": 47.6, "highest_NQR_line_MHz": 25.0}, "S4": {"Vzz_1e21_V_per_m2": 17.6, "asymmetry": 0.06, "Vzz_axis": "towards a neighbouring P", "isotope": "33S", "quadrupole_coupling_size_MHz": 29.6, "highest_NQR_line_MHz": 14.8}, "S5": {"Vzz_1e21_V_per_m2": -20.2, "asymmetry": 0.7, "Vzz_axis": "at 88° to its shortest bond (to P)", "isotope": "33S", "quadrupole_coupling_size_MHz": 33.9, "highest_NQR_line_MHz": 18.3}, "S6": {"Vzz_1e21_V_per_m2": -24.1, "asymmetry": 0.67, "Vzz_axis": "at 87° to its shortest bond (to S)", "isotope": "33S", "quadrupole_coupling_size_MHz": 40.4, "highest_NQR_line_MHz": 21.7}, "S7": {"Vzz_1e21_V_per_m2": 17.7, "asymmetry": 0.09, "Vzz_axis": "towards a neighbouring P", "isotope": "33S", "quadrupole_coupling_size_MHz": 29.8, "highest_NQR_line_MHz": 14.9}}}, "structure": {"cell": {"a": 6.506, "b": 10.757, "c": 12.639, "beta": 93.62}, "sites": [["P", "4e", 0.02, 0.1825, 0.1005], ["P", "4e", 0.3431, 0.7058, 0.8196], ["S", "4e", 0.0325, 0.6461, 0.8224], ["S", "4e", 0.0766, 0.2204, 0.9414], ["S", "4e", 0.1533, 0.6572, 0.1058], ["S", "4e", 0.2336, 0.0709, 0.1548], ["S", "4e", 0.2875, 0.6206, 0.3942], ["S", "4e", 0.4039, 0.7403, 0.6604], ["S", "4e", 0.4477, 0.0969, 0.6187]], "relaxed_in": "r²SCAN+rVV10", "starting_structure": "a calculated one from the Materials Project"}, "ground_state": {"method": "r²SCAN+rVV10", "program": "dft", "energy_above_hull_meV_per_atom": 0, "magnetic_order": "none"}, "notes_on_the_results": {"notes": ["By Löwdin's projections, S2's p orbital along the axis of Vzz holds 1.81 electrons, and the two across it 1.19 each on average; S3's p orbital along the axis of Vzz holds 1.84 electrons, and the two across it 1.11 each on average; S6's p orbital along the axis of Vzz holds 1.81 electrons, and the two across it 1.19 each on average. These counts move charge from anions to cations, so they compare only between sites with like neighbours, and to about 0.03 electron. They can explain a change of tens of percent in a gradient, but no smaller one."]}, "run_times": {"this_property": ["r²SCAN+rVV10 single point with electric field gradients (36 atoms, 54 k-points): 22 s on 16 vCPUs (AMD EPYC).", "r²SCAN+rVV10 single point (36 atoms, 54 k-points): 33 s on 16 vCPUs (Intel Xeon).", "Together these used 15 vCPU-minutes."]}}